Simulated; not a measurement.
{"formula": "AgWO4", "space_group": "P2/c", "property": "phonon spectrum", "method": {"name": "harmonic phonons by finite displacements in r²SCAN", "program": "Our DFT code for the forces and phonopy 4.13 for the interpolation, with our own scripts for the force constants and sums", "known_error": "In our tests of r²SCAN, 11 of 136 crystals with a measured structure had an imaginary mode, and in 7 crystals whose lowest mode was at 20i to 73i cm⁻¹, VASP's lay within 9 cm⁻¹ of it."}, "notes": ["The force constants are from frozen waves at 8 distinct wavevectors, on a superlattice that is at least 9 Å across.", "The zone's boundary is listed only where a wave doubles the cell.", "The dispersion's lines are in the reciprocal axes of the conventional cell, and run from Γ up to the wave that doubles the primitive cell. A point with * is interpolated, which is least sure for the lowest branches, and can make a real mode imaginary. On a superlattice under 10 Å across, a low mode with * can be off by half or more, as one was in our test of HfVGe. Without the LO–TO splitting, its longitudinal modes may be too low at ζ = 0, and any interpolated point is less sure.", "A negative frequency is an imaginary one.", "Wavevectors q are in the reciprocal axes of the conventional cell.", "The values leave out spin–orbit coupling.", "The remaining notes are on the crystal's structure and ground state.", "r²SCAN can choose the wrong magnetic order, or give one to a crystal that really has none."], "caution": "Some of these results are doubtful; see the notes after them.", "structure": {"cell": {"a": 4.969, "b": 6.103, "c": 4.991, "beta": 93.4}, "sites": [["Ag", "2e", 0, 0.1812, 0.25], ["W", "2f", 0.5, 0.6685, 0.25], ["O", "4g", 0.2573, 0.1446, 0.5952], ["O", "4g", 0.2978, 0.4045, 0.0483]], "relaxed_in": "r²SCAN", "starting_structure": "a calculated one from the Open Quantum Materials Database"}, "values": {"has_imaginary_modes": true, "most_imaginary_frequency_cm-1": -77, "most_imaginary_at": "q = (0, 1/2, 0)", "highest_frequency_cm-1": 860, "optical_frequencies_at_gamma_cm-1": [58, 72, 99, 104, 118, 133, 142, 153, 164, 215, 229, 250, 251, 251, 267, 288, 326, 336, 350, 383, 402, 403, 418, 489, 491, 544, 628, 658, 688, 694, 705, 842, 854], "frequencies_at_zone_boundary_cm-1": {"q = (0, 1/2, 0)": [-77, 11, 46, 64, 79, 95, 110, 115, 135, 153, 153, 154, 209, 239, 239, 243, 262, 266, 322, 333, 335, 361, 362, 382, 399, 432, 488, 522, 544, 627, 674, 686, 691, 693, 842, 855], "q = (1/2, 0, 0)": [-57, 51, 73, 96, 96, 115, 122, 122, 151, 154, 156, 162, 211, 229, 231, 242, 244, 255, 279, 301, 303, 337, 366, 414, 423, 433, 496, 544, 578, 635, 644, 662, 710, 719, 822, 851], "q = (1/2, 1/2, 0)": [49, 49, 86, 94, 103, 104, 105, 129, 142, 154, 155, 172, 199, 220, 239, 242, 245, 280, 290, 317, 321, 336, 379, 404, 417, 436, 491, 546, 580, 597, 664, 666, 713, 725, 836, 852], "q = (0, 0, 1/2)": [49, 49, 80, 80, 95, 95, 139, 139, 156, 156, 160, 160, 202, 202, 227, 227, 254, 254, 314, 314, 320, 320, 398, 398, 429, 429, 521, 521, 611, 611, 658, 658, 712, 712, 849, 849], "q = (1/2, 1/2, 1/2)": [55, 55, 71, 71, 98, 98, 107, 107, 164, 164, 174, 174, 196, 196, 249, 249, 289, 289, 316, 316, 346, 346, 379, 379, 424, 424, 515, 515, 563, 563, 683, 683, 713, 713, 847, 847], "q = (0, 1/2, 1/2)": [56, 56, 86, 86, 117, 117, 120, 120, 154, 154, 163, 163, 209, 209, 222, 222, 278, 278, 312, 312, 338, 338, 374, 374, 427, 427, 518, 518, 606, 606, 669, 669, 700, 700, 849, 849], "q = (1/2, 0, 1/2)": [63, 63, 78, 78, 107, 107, 110, 110, 161, 161, 163, 163, 195, 195, 248, 248, 286, 286, 298, 298, 352, 352, 380, 380, 414, 414, 521, 521, 593, 593, 667, 667, 716, 716, 839, 839]}, "dispersion_cm-1": {"(ζ, 0, 0)": {"ζ = 0": [0, 0, 0, 58, 72, 99, 104, 118, 133, 142, 153, 164, 215, 229, 250, 251, 251, 267, 288, 326, 336, 350, 383, 402, 403, 418, 489, 491, 544, 628, 658, 688, 694, 705, 842, 854], "ζ = 1/4*": [-44, 46, 68, 73, 93, 104, 112, 114, 145, 147, 153, 160, 213, 233, 237, 250, 258, 261, 279, 318, 330, 336, 378, 386, 424, 428, 494, 513, 549, 635, 657, 667, 710, 712, 832, 853], "ζ = 1/2": [-57, 51, 73, 96, 96, 115, 122, 122, 151, 154, 156, 162, 211, 229, 231, 242, 244, 255, 279, 301, 303, 337, 366, 414, 423, 433, 496, 544, 578, 635, 644, 662, 710, 719, 822, 851]}, "(0, ζ, 0)": {"ζ = 0": [0, 0, 0, 58, 72, 99, 104, 118, 133, 142, 153, 164, 215, 229, 250, 251, 251, 267, 288, 326, 336, 350, 383, 402, 403, 418, 489, 491, 544, 628, 658, 688, 694, 705, 842, 854], "ζ = 1/4*": [-42, 19, 41, 46, 72, 104, 109, 120, 135, 139, 155, 158, 212, 232, 242, 247, 259, 267, 302, 330, 334, 350, 380, 392, 403, 424, 489, 505, 544, 627, 665, 687, 694, 698, 842, 855], "ζ = 1/2": [-77, 11, 46, 64, 79, 95, 110, 115, 135, 153, 153, 154, 209, 239, 239, 243, 262, 266, 322, 333, 335, 361, 362, 382, 399, 432, 488, 522, 544, 627, 674, 686, 691, 693, 842, 855]}, "(0, 0, ζ)": {"ζ = 0": [0, 0, 0, 58, 72, 99, 104, 118, 133, 142, 153, 164, 215, 229, 250, 251, 251, 267, 288, 326, 336, 350, 383, 402, 403, 418, 489, 491, 544, 628, 658, 688, 694, 705, 842, 854], "ζ = 1/8*": [-7, 26, 50, 69, 74, 95, 105, 115, 139, 141, 155, 164, 209, 234, 235, 252, 259, 277, 281, 319, 329, 354, 379, 406, 411, 417, 494, 497, 545, 628, 656, 689, 693, 707, 842, 856], "ζ = 1/4*": [17, 43, 78, 85, 90, 94, 109, 115, 138, 150, 161, 163, 207, 218, 232, 244, 265, 283, 286, 298, 332, 348, 379, 411, 418, 423, 502, 516, 553, 632, 649, 684, 697, 712, 841, 857], "ζ = 1/2": [49, 49, 80, 80, 95, 95, 139, 139, 156, 156, 160, 160, 202, 202, 227, 227, 254, 254, 314, 314, 320, 320, 398, 398, 429, 429, 521, 521, 611, 611, 658, 658, 712, 712, 849, 849]}}, "density_of_states": {"bin_width_cm-1": 50, "percent_of_modes": [3, 10, 12, 9, 9, 8, 9, 6, 6, 1, 5, 3, 3, 6, 5, 0, 3, 2], "percent_imaginary": 0.7}, "mean_frequency_cm-1": null, "zero_point_energy_meV_per_atom": null, "vibrational_entropy_J_per_K_mol_atoms": null, "isochoric_heat_capacity_J_per_K_mol_atoms": null}, "ground_state": {"method": "r²SCAN", "program": "our DFT code", "energy_above_hull_meV_per_atom": 44, "magnetic_order": "antiferromagnetic"}, "notes_on_the_results": {"notes": ["With so small a gap the electrons are smeared by 0.15 eV, as a metal's are, which can put some of them across it.", "The band gap in r²SCAN is too small for Born charges, so the LO–TO splitting is left out near Γ, and the top of each band of modes may be too low. So may the highest frequency, and any gap between the bands may be too wide or not be real.", "There are imaginary modes at 2 of the 8 wavevectors that were calculated. The lowest calculated mode is 77i cm⁻¹ at q = (0, 1/2, 0). It has 56% of its kinetic energy on W and 43% on O, and moves the atoms mostly along a. O moves furthest. So the crystal would distort at 0 K, unless zero-point motion prevents it. Heat can make such a structure stable, which harmonic phonons can't show.", "The sums over the modes don't count as values, since they need every mode to be real. With every imaginary mode, which is 0.7% of all, taken as a real one of the same size, the sums over the zone give a mean frequency of 342 cm⁻¹, a zero-point energy of 63.5 meV per atom, and at 298 K an entropy of 23.0 and a heat capacity of 19.3 J/(K·mol of atoms). The lowest gap in the spectrum runs from 178 to 186 cm⁻¹.", "The forces are those of its calculated antiferromagnetic order at 0 K.", "The remaining notes are on the crystal's structure and ground state.", "Without a U, the gap in r²SCAN of a compound with moments on an open d shell can be several times too narrow."]}, "run_times": {"this_property": ["Our DFT code, r²SCAN single point, 85 runs (spin-polarised): from 44 s (24 atoms, 240 k-points) to 8.8 min (48 atoms, 120 k-points) on 16 vCPUs, summing to 3.7 h.", "phonopy, phonon spectrum and thermal properties from given force constants (12 atoms): 3 s on 4 vCPUs (AMD EPYC).", "phonopy, phonon density of states from given force constants (12 atoms): 2 s on 4 vCPUs (AMD EPYC).", "phonopy, phonon dispersion from given force constants (12 atoms): 1 s on 4 vCPUs (AMD EPYC).", "Together these used 60 vCPU-hours."]}}